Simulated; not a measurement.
{"formula": "Mo2(PO4)3", "space_group": "P1", "property": "surface energy and band edges", "of": {"face": "(0 1 1)", "terminations": ["3 O, with O at 1.21 Å beneath it as cut", "O, with O at 1.05 Å and P2O2 at 1.24 Å beneath it as cut"]}, "method": {"name": "r²SCAN+U (U = 2.7 eV on Mo) on a slab", "program": "dft"}, "notes": ["The cut parts a slightly buckled plane of atoms, and a face that ends in the whole plane can have very different values.", "The cut breaks 3.9 Mo–O (1.96 to 1.99 Å) and 1.3 P–O (1.53 Å) bonds per nm², for the two new faces together.", "The slab's two sides differ, so its energy and stress are their means, and any pair of numbers is in the order of the terminations.", "In the slab, the orbitals that have a U started from the crystal's own filling. The free atoms were slightly shaken. The outer ions' other fillings weren't searched, and one may lie lower.", "The slab is bare and stoichiometric. A learned potential (PET-OMat) chose its cut and starting positions, from which r²SCAN+U relaxed it, with its middle held.", "The remaining notes are on the crystal's structure and ground state.", "The gap in r²SCAN+U may be too narrow, but a U on Mo or W can also open a gap in a crystal that is really a metal.", "r²SCAN+U can choose the wrong magnetic order, or give one to a crystal that really has none."], "caution": "Some of these results are doubtful; see the notes after them.", "values": {"mean_surface_energy_J_per_m2": null, "ionisation_energy_eV": null, "electron_affinity_eV": null}, "structure": {"cell": {"a": 8.566, "b": 8.608, "c": 8.887, "alpha": 61.16, "beta": 61.39, "gamma": 60.29}, "sites": [["Mo", "1a", 0, 0, 0], ["Mo", "1a", 0.2108, 0.2272, 0.3598], ["Mo", "1a", 0.4933, 0.5018, 0.511], ["Mo", "1a", 0.7141, 0.7217, 0.8646], ["P", "1a", 0.1071, 0.8238, 0.6909], ["P", "1a", 0.3167, 0.6134, 0.1857], ["P", "1a", 0.3946, 0.1084, 0.6813], ["P", "1a", 0.5965, 0.9047, 0.1779], ["P", "1a", 0.8246, 0.3932, 0.6821], ["P", "1a", 0.8816, 0.333, 0.1868], ["O", "1a", 0.0658, 0.2671, 0.2317], ["O", "1a", 0.1008, 0.8249, 0.8664], ["O", "1a", 0.1491, 0.8011, 0.1641], ["O", "1a", 0.1544, 0.9913, 0.5298], ["O", "1a", 0.2117, 0.0809, 0.842], ["O", "1a", 0.259, 0.6379, 0.6645], ["O", "1a", 0.2749, 0.4555, 0.1928], ["O", "1a", 0.3429, 0.5609, 0.3638], ["O", "1a", 0.3491, 0.1741, 0.5051], ["O", "1a", 0.4264, 0.2622, 0.6858], ["O", "1a", 0.4442, 0.0918, 0.2044], ["O", "1a", 0.495, 0.6312, 0.0267], ["O", "1a", 0.5551, 0.9222, 0.6917], ["O", "1a", 0.5727, 0.7371, 0.3433], ["O", "1a", 0.6014, 0.8957, 0.0085], ["O", "1a", 0.6373, 0.445, 0.6613], ["O", "1a", 0.7177, 0.3412, 0.3623], ["O", "1a", 0.7875, 0.922, 0.1405], ["O", "1a", 0.82, 0.5372, 0.7383], ["O", "1a", 0.8631, 0.1971, 0.8248], ["O", "1a", 0.8708, 0.5209, 0.0385], ["O", "1a", 0.9035, 0.1796, 0.1309], ["O", "1a", 0.9164, 0.8332, 0.7071], ["O", "1a", 0.9839, 0.3867, 0.5011]], "relaxed_in": "r²SCAN+U (U = 2.7 eV on Mo)", "starting_structure": "a calculated one from the Materials Project", "slab": {"atoms": 68, "thickness_A": 12.4, "surface_cell": {"a": 8.57, "b": 8.9, "gamma": 89.9}}}, "ground_state": {"method": "r²SCAN+U", "program": "dft", "energy_above_hull_meV_per_atom": 17, "magnetic_order": "ferrimagnetic", "kind_of_order_is_decided_in_this_method": false}, "notes_on_the_results": {"notes": ["Those differ slightly, which adds to the error of any difference between the runs, and can by itself fail a check.", "The slab, or the cell that it's set against, may not have kept the crystal's state of spins and orbitals. So its figures are unreliable, and none is given as a value.", "The remaining notes are on the crystal's structure and ground state.", "The crystal's relaxation began in space group C2 with 34 atoms in the primitive cell, and didn't keep that symmetry.", "Another structure of this formula, one from the Materials Project in space group P2_1/c, lies 17 meV per atom below the crystal.", "The magnetic order is undecided, since the lowest states are too close to rank with confidence.", "The gap depends on the order: in r²SCAN+U and on the same k-points, another state, with opposed spins and no net moment, has a gap that is 0.07 eV wider."], "on_the_method": {"known_error": "None applies, since it gives no value."}}, "run_times": {"this_property": ["The learned potential PET-OMat, first guess at the structure, which DFT may not use (34 atoms): 22 s on 4 vCPUs (AMD EPYC).", "The learned potential PET-OMat, screening and relaxations of candidate slabs, 5 runs: from 2.3 min (at most 96 atoms, 1 face) to 14 min (at most 200 atoms, 8 faces) on 16 vCPUs, summing to 35 min.", "r²SCAN+U single point, 29 runs (spin-polarised): from 27 s (34 atoms, 36 k-points) to 28 min (102 atoms, 49 k-points, cell with vacuum) on 16 vCPUs (AMD EPYC), summing to 4.2 h.", "r²SCAN+U relaxation in a fixed cell, 12 runs (spin-polarised): from 78 s (34 atoms, 36 k-points, 8 steps) to 30 min (102 atoms, 25 k-points, cell with vacuum, 12 steps) on 16 vCPUs (AMD EPYC), summing to 77 min.", "r²SCAN+U relaxation in a fixed cell, 2 runs (68 atoms, 4 k-points, spin-polarised, cell with vacuum): 31 min (18 steps) and 42 min (25 steps) on 16 vCPUs (AMD EPYC).", "r²SCAN+U single point with band energies, 2 runs (spin-polarised): 38 s (34 atoms, 3×3×3 k-mesh, bands at 1 k-point) and 6.5 min (102 atoms, 16 k-points, bands at 20 k-points, cell with vacuum) on 16 vCPUs (AMD EPYC).", "HSE06 single point with band energies, 2 runs (34 atoms, 3×3×3 k-mesh, bands at 5 k-points, spin-polarised): 2.0 to 2.1 min each on 32 vCPUs (AMD EPYC).", "PBEsol+U single point, 2 runs (34 atoms, 8 k-points, spin-polarised): 28 to 29 s each on 4 vCPUs (AMD EPYC).", "PBEsol+U search for the lowest filling of the orbitals (34 atoms, 8 k-points, spin-polarised, light settings): 3.1 min on 4 vCPUs (AMD EPYC).", "Together these used 120 vCPU-hours.", "These runs were for 6 cuts of its faces together."]}}